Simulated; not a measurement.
{"formula": "C6H9IS3", "space_group": "P-1", "property": "electric field gradients and quadrupole couplings", "method": {"name": "r²SCAN+rVV10", "program": "dft", "known_error": "In our tests on 74 crystals, 83 quadrupole couplings of various elements lay typically 10% from the measured ones, and within 25% four times in five, though small ones can be far off."}, "notes": ["The gradients are for atoms at rest. Vzz is the tensor's principal value of largest size. A coupling is the size of eQVzz/h, for the isotope's tabulated quadrupole moment Q (Stone, IAEA, INDC(NDS)-0833, 2021). A site's number counts its element's sites in the structure's order.", "Spin–orbit coupling is left out, which can move the gradients at and beside I. In our tests it moved some heavy elements' by next to nothing, and Bi's in Bi₂Se₃ by over half.", "Our tests had no ²H. Where water or a CH₃, NH₃ or NH₄ group turns, a measured coupling is an average, and can be far smaller.", "The remaining notes are on the crystal's structure and ground state.", "In a crystal of molecules, the gap in r²SCAN+rVV10 was typically 35 to 45% narrower than by G₀W₀ in our tests.", "With spin–orbit coupling a gap in r²SCAN+rVV10 is usually too narrow, so it needn't be nearer the real one than the gap without."], "caution": "Some of these results are doubtful; see the notes after them.", "values": {"sites": {"C1": {"Vzz_1e21_V_per_m2": 3.8, "asymmetry": 0.12}, "C2": {"Vzz_1e21_V_per_m2": -3.26, "asymmetry": 0.7}, "C3": {"Vzz_1e21_V_per_m2": 3.36, "asymmetry": 0.14}, "C4": {"Vzz_1e21_V_per_m2": 3.52, "asymmetry": 0.06}, "C5": {"Vzz_1e21_V_per_m2": -3.05, "asymmetry": 0.86}, "C6": {"Vzz_1e21_V_per_m2": -3.04, "asymmetry": 0.84}, "H1": {"Vzz_1e21_V_per_m2": 2.64, "asymmetry": 0.04, "isotope": "2H", "quadrupole_coupling_size_MHz": 0.182, "highest_NQR_line_MHz": 0.139}, "H2": {"Vzz_1e21_V_per_m2": 2.76, "asymmetry": 0.05, "isotope": "2H", "quadrupole_coupling_size_MHz": 0.191, "highest_NQR_line_MHz": 0.145}, "H3": {"Vzz_1e21_V_per_m2": 2.81, "asymmetry": 0.04, "isotope": "2H", "quadrupole_coupling_size_MHz": 0.194, "highest_NQR_line_MHz": 0.147}, "H4": {"Vzz_1e21_V_per_m2": 2.71, "asymmetry": 0.05, "isotope": "2H", "quadrupole_coupling_size_MHz": 0.188, "highest_NQR_line_MHz": 0.143}, "H5": {"Vzz_1e21_V_per_m2": 2.82, "asymmetry": 0.02, "isotope": "2H", "quadrupole_coupling_size_MHz": 0.195, "highest_NQR_line_MHz": 0.147}, "H6": {"Vzz_1e21_V_per_m2": 2.73, "asymmetry": 0.04, "isotope": "2H", "quadrupole_coupling_size_MHz": 0.189, "highest_NQR_line_MHz": 0.143}, "H7": {"Vzz_1e21_V_per_m2": 2.61, "asymmetry": 0.06, "isotope": "2H", "quadrupole_coupling_size_MHz": 0.18, "highest_NQR_line_MHz": 0.138}, "H8": {"Vzz_1e21_V_per_m2": 2.75, "asymmetry": 0.03, "isotope": "2H", "quadrupole_coupling_size_MHz": 0.19, "highest_NQR_line_MHz": 0.144}, "H9": {"Vzz_1e21_V_per_m2": 2.75, "asymmetry": 0.03, "isotope": "2H", "quadrupole_coupling_size_MHz": 0.19, "highest_NQR_line_MHz": 0.144}, "S1": {"Vzz_1e21_V_per_m2": 20.0, "asymmetry": 0.99, "isotope": "33S", "quadrupole_coupling_size_MHz": 33.6, "highest_NQR_line_MHz": 19.4}, "S2": {"Vzz_1e21_V_per_m2": 20.2, "asymmetry": 0.98, "isotope": "33S", "quadrupole_coupling_size_MHz": 33.9, "highest_NQR_line_MHz": 19.5}, "S3": {"Vzz_1e21_V_per_m2": -20.3, "asymmetry": 0.99, "isotope": "33S", "quadrupole_coupling_size_MHz": 34.1, "highest_NQR_line_MHz": 19.6}, "I": {"Vzz_1e21_V_per_m2": -2.79, "asymmetry": 0.36, "Vzz_axis": "at 67° to the line to its nearest atom, an H", "isotope": "127I", "quadrupole_coupling_size_MHz": 46.5, "highest_NQR_line_MHz": 13.6}}}, "structure": {"cell": {"a": 6.442, "b": 7.69, "c": 11.13, "alpha": 73.76, "beta": 81.29, "gamma": 75.67}, "sites": [["C", "2i", 0.1262, 0.4631, 0.1479], ["C", "2i", 0.1967, 0.4055, 0.696], ["C", "2i", 0.2546, 0.8912, 0.4453], ["C", "2i", 0.2715, 0.9017, 0.1306], ["C", "2i", 0.3735, 0.3146, 0.7625], ["C", "2i", 0.3763, 0.3115, 0.638], ["H", "2i", 0.0244, 0.3823, 0.1276], ["H", "2i", 0.1068, 0.6022, 0.0854], ["H", "2i", 0.1624, 0.8098, 0.4176], ["H", "2i", 0.1758, 0.9339, 0.5293], ["H", "2i", 0.1665, 0.8321, 0.2043], ["H", "2i", 0.1978, 0.9489, 0.042], ["H", "2i", 0.2951, 0.3914, 0.1432], ["H", "2i", 0.2803, 1.011, 0.3694], ["H", "2i", 0.3095, 0.0175, 0.1547], ["S", "2i", 0.0595, 0.4757, 0.3095], ["S", "2i", 0.481, 0.2592, 0.8996], ["S", "2i", 0.4889, 0.2498, 0.5058], ["I", "2i", 0.2906, 0.8433, 0.7941]], "relaxed_in": "r²SCAN+rVV10", "starting_structure": "a measured one from the Crystallography Open Database"}, "ground_state": {"method": "r²SCAN+rVV10", "program": "dft", "energy_above_hull_meV_per_atom": 192, "magnetic_order": "none"}, "notes_on_the_results": {"notes": ["By Löwdin's projections, I's p orbital along the axis of Vzz holds 1.93 electrons, and the two across it 1.90 each on average. These counts move charge from anions to cations, so they compare only between sites with like neighbours, and to about 0.03 electron. In our tests an imbalance of under 0.2 electron followed the gradient poorly.", "Where the asymmetry is near 1, Vzz's sign and axis say little."]}, "run_times": {"this_property": ["r²SCAN+rVV10 single point with electric field gradients (38 atoms, 90 k-points): 14 s on 16 vCPUs (AMD EPYC).", "r²SCAN+rVV10 single point (38 atoms, 90 k-points): 28 s on 16 vCPUs (AMD EPYC).", "Together these used 11 vCPU-minutes."]}}